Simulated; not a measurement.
{"formula": "RuSe2", "space_group": "Pnnm", "property": "spin–orbit splittings at the band edges", "method": {"name": "r²SCAN with spin–orbit coupling", "program": "dft", "known_error": "In our tests on 11 semiconductors with no atom heavier than tellurium, r²SCAN's split-off energies were typically 5% under the measured ones (in Carrier and Wei, arXiv:cond-mat/0403409), while its gaps are usually too narrow, and its spin splittings have had only one test against measurement (Sakano et al., arXiv:1205.3005)."}, "notes": ["The bands, and so the gap, were made self-consistent with spin–orbit coupling, with no atom moved.", "The crystal has an inversion, which with time reversal keeps every level twofold, so no band's spins are split.", "Coordinates of k are in the reciprocal axes of the conventional cell."], "caution": "The crystal's structure or ground state is in some doubt; see the notes after the results.", "values": {"r²SCAN_gap_without_the_coupling_eV": 0.82, "r²SCAN_gap_with_the_coupling_eV": 0.81, "valence_top_at": "near k = (0.42, 0, 0)", "conduction_bottom_at": "near k = (0, 0.17, 0)", "valence_spin_splitting_meV": 0, "valence_spin_splitting_coefficient_α_eV_Å": 0, "conduction_spin_splitting_meV": 0, "conduction_spin_splitting_coefficient_α_eV_Å": 0}, "measured": ["Measured on RuSe2 (Pa-3): band gap 0.9 eV."], "structure": {"cell": {"a": 4.901, "b": 5.984, "c": 3.762}, "sites": [["Ru", "2a", 0, 0, 0], ["Se", "4g", 0.2091, 0.374, 0]], "relaxed_in": "r²SCAN", "starting_structure": "a calculated one from the Alexandria database"}, "ground_state": {"method": "r²SCAN", "program": "dft", "energy_above_hull_meV_per_atom": 13, "magnetic_order": "none"}, "notes_on_the_results": {"notes": ["Without the coupling, neither edge is a threefold level that lies clear of the other bands, so no split-off energy is given.", "The remaining notes are on the crystal's structure and ground state.", "The crystal lies 13 meV per atom above another structure of this formula, a measured one (COD 9014395) in space group Pa-3.", "At its size, the gap in r²SCAN is typically 20 to 40% too narrow, by our tests, and can be under half the real one."]}, "run_times": {"this_property": ["r²SCAN+SOC single point with band energies (6 atoms, 120 k-points, with a search for the band edges over many further k-points): 9 s on 16 vCPUs (AMD EPYC)."]}}